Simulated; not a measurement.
{"formula": "BaSb2Se4", "space_group": "P2_1/c", "property": "point defect", "of": {"defect": "interstitial H"}, "method": {"name": "HSE06 supercell at one k-point, with the atoms held where r²SCAN+rVV10 left them after a search in PBEsol, and corrected for its size", "program": "VASP 6.6.1, with our DFT code for the band gap and the permittivities, and pydefect 0.10.1 for the correction", "known_error": "Hydrogen's levels were 0.09 eV from measured ones on average in eight semiconductors."}, "notes": ["Charges from +1 to −1 were calculated, in a supercell of 112 atoms whose images lie 12.5 Å apart. There, at one mean-value k-point, away from Γ, VASP relaxed eleven defect structures with PBEsol, and then, with r²SCAN+rVV10, the best at each charge that the defect held. A relaxation stops, often at its first step in the second functional, once it is predicted to gain under 4 meV more in the first or 8 meV in the second, and that gain is counted. One that runs out of steps may have up to 50 meV left. The size correction (after Kumagai and Oba) uses a static permittivity of 17 to 50 by axis.", "Only its likeliest places were calculated, so a lower one may have been missed. Only the nearest neighbours are listed, so longer bonds may be left out.", "The remaining notes are on the crystal's structure and ground state.", "The gap in r²SCAN+rVV10 is typically 20 to 30% too narrow, by our tests."], "values": {"host_band_gap_eV": 1.64, "stable_charges": [1, -1], "transition_levels": [{"charges": "+1/-1", "above_valence_band_eV": 1.05, "below_conduction_band_eV": 0.59}]}, "structure": {"cell": {"a": 8.572, "b": 20.863, "c": 12.495, "beta": 132.21}, "sites": [["Ba", "4e", 0.1572, 0.1913, 0.1053], ["Ba", "4e", 0.3378, 0.7039, 0.8951], ["Sb", "4e", 0.0106, 0.5058, 0.3551], ["Sb", "4e", 0.1611, 0.6224, 0.1422], ["Sb", "4e", 0.3773, 0.1108, 0.882], ["Sb", "4e", 0.3956, 0.0347, 0.5936], ["Se", "4e", 0.0168, 0.0362, 0.6654], ["Se", "4e", 0.1906, 0.6454, 0.3595], ["Se", "4e", 0.2017, 0.2172, 0.8564], ["Se", "4e", 0.2321, 0.1553, 0.5717], ["Se", "4e", 0.2343, 0.5879, 0.6787], ["Se", "4e", 0.3174, 0.7301, 0.1461], ["Se", "4e", 0.3643, 0.0584, 0.0695], ["Se", "4e", 0.3978, 0.0758, 0.3967]], "relaxed_in": "r²SCAN+rVV10", "starting_structure": "a measured one from the Crystallography Open Database"}, "ground_state": {"method": "r²SCAN+rVV10", "program": "our DFT code", "energy_above_hull_meV_per_atom": 0, "magnetic_order": "none"}, "notes_on_the_results": {"notes": ["VASP then ran HSE06 on four of the defect's structures and on the perfect cell, with the atoms held. Those are the states that were stable in r²SCAN or might become so, and the hybrid hasn't tested any other charge. The valence-band top is the perfect cell's highest level, moved by r²SCAN's step from its k-point to the true top, and the gap of 1.6 eV is HSE06's by our DFT code. These values leave out spin–orbit coupling, which narrows the ground state's gap by 0.07 eV.", "As the Fermi level rises through the gap, the defect's charge goes from +1 to −1. (+1/−1) lies 1.05 eV above the valence-band top and 0.59 eV below the conduction-band bottom. It takes more than one electron at once (negative U), and there the charge 0 lies 0.40 eV higher.", "Counting from the valence-band top, the study from r²SCAN+rVV10's energies, in the same gap, has (+1/−1) at 1.00 eV.", "At a charge of +1, it has 1 Se at 1.56 Å. At a charge of −1, it has 1 Sb at 1.73 Å."]}, "run_times": {"this_property": ["Our DFT code, r²SCAN single point, 2 runs (56 atoms): 21 s (8 k-points) and 43 s (24 k-points) on 16 vCPUs (AMD EPYC).", "Our DFT code, r²SCAN single point with band energies, 6 runs (56 atoms, 8 k-points): from 32 s (bands at 11 k-points) to 1.9 min (bands at 53 k-points) on 16 vCPUs (AMD EPYC), summing to 7.0 min.", "Our DFT code, r²SCAN single point with band energies (56 atoms, 16 k-points, bands at 4 k-points): 3.2 min on 4 vCPUs (Intel Xeon).", "Our DFT code, HSE06 single point with band energies (56 atoms, 4 k-points, bands at 3 k-points): 95 min on 32 vCPUs (Intel Xeon).", "Our DFT code, r²SCAN DFPT Γ-point phonons, permittivity and Born charges with their ground state (56 atoms, 12 k-points, further k-points of its own for the field's response): 17 min on 16 vCPUs (AMD EPYC).", "Our DFT code, r²SCAN DFPT Γ-point phonons with their ground state (56 atoms, 36 k-points): 32 s on one H100 GPU.", "pydefect, finite-size charge corrections, 21 runs: 2 to 7 s each on 4 vCPUs, summing to 70 s.", "Its runs, timed or not, include those on the perfect crystal, and the semilocal search for the defect's structures."]}}